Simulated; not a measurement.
{"formula": "La7AgMn8O23", "space_group": "Amm2", "property": "electric field gradients and quadrupole couplings", "method": {"name": "r²SCAN+U (U = 1.7 eV on Mn)", "program": "dft", "known_error": "In our tests on 74 crystals, none a known magnet or with a U, 83 quadrupole couplings lay typically 10% from the measured ones, but small ones can be far off, and in four salts with nearly degenerate d orbitals Fe's Mössbauer splittings were mostly 1.6 to 3 times too large."}, "notes": ["The gradients are for atoms at rest. Vzz is the tensor's principal value of largest size. A coupling is the size of eQVzz/h, for the isotope's tabulated quadrupole moment Q (Stone, IAEA, INDC(NDS)-0833, 2021). A site's number counts its element's sites in the structure's order.", "The gradients are those of the magnetic state, whose order, uneven filling of the orbitals or slight distortion can give a site a gradient or an asymmetry that the structure's symmetry forbids. Where it makes a site's atoms differ, the largest is given. An NQR line leaves out the hyperfine field of that order, which would split it.", "The remaining notes are on the crystal's structure and ground state.", "r²SCAN+U can choose the wrong magnetic order, or give one to a crystal that really has none."], "caution": "Some of these results are doubtful; see the notes after them.", "structure": {"cell": {"a": 7.81, "b": 11.048, "c": 11.09}, "sites": [["Ag", "2a", 0, 0, -0.0065], ["La", "2a", 0, 0, 0.4971], ["La", "2b", 0.5, 0, 0.0009], ["La", "2b", 0.5, 0, 0.5097], ["La", "4d", 0, 0.2361, 0.756], ["La", "4e", 0.5, 0.25, 0.7501], ["Mn", "4c", 0.2504, 0, 0.752], ["Mn", "4c", 0.2543, 0, 0.2481], ["Mn", "8f", 0.2467, 0.2488, 0.0003], ["O", "2a", 0, 0, 0.721], ["O", "2b", 0.5, 0, 0.3028], ["O", "2b", 0.5, 0, 0.7764], ["O", "4d", 0, 0.2508, 0.0361], ["O", "4e", 0.5, 0.2395, 0.4668], ["O", "8f", 0.1912, 0.1222, 0.3654], ["O", "8f", 0.2313, 0.1299, 0.8714], ["O", "8f", 0.2791, 0.1246, 0.6234], ["O", "8f", 0.2983, 0.1236, 0.1297]], "relaxed_in": "r²SCAN+U (U = 1.7 eV on Mn)", "starting_structure": "a calculated one from the Open Quantum Materials Database"}, "values": {"sites": {"Ag": {"Vzz_1e21_V_per_m2": 5.31, "asymmetry": 0.23}, "La1": {"Vzz_1e21_V_per_m2": -10.7, "asymmetry": 0.75, "isotope": "139La", "quadrupole_coupling_size_MHz": 53.1, "highest_NQR_line_MHz": 10.7}, "La2": {"Vzz_1e21_V_per_m2": -8.52, "asymmetry": 0.32, "isotope": "139La", "quadrupole_coupling_size_MHz": 42.4, "highest_NQR_line_MHz": 9.0}, "La3": {"Vzz_1e21_V_per_m2": 12.7, "asymmetry": 0.58, "isotope": "139La", "quadrupole_coupling_size_MHz": 63.1, "highest_NQR_line_MHz": 13.0}, "La4": {"Vzz_1e21_V_per_m2": -10.0, "asymmetry": 0.49, "isotope": "139La", "quadrupole_coupling_size_MHz": 50.0, "highest_NQR_line_MHz": 10.4}, "La5": {"Vzz_1e21_V_per_m2": -10.2, "asymmetry": 0.12, "isotope": "139La", "quadrupole_coupling_size_MHz": 51.0, "highest_NQR_line_MHz": 10.9}, "Mn1": {"Vzz_1e21_V_per_m2": 0.71, "asymmetry": 0.16, "Vzz_axis": "at 82° to its shortest bond (to O)", "isotope": "55Mn", "quadrupole_coupling_size_MHz": 5.69, "highest_NQR_line_MHz": 1.7}, "Mn2": {"Vzz_1e21_V_per_m2": 1.93, "asymmetry": 0.02, "Vzz_axis": "towards a neighbouring O", "isotope": "55Mn", "quadrupole_coupling_size_MHz": 15.4, "highest_NQR_line_MHz": 4.63}, "Mn3": {"Vzz_1e21_V_per_m2": -1.17, "asymmetry": 0.72, "Vzz_axis": "towards a neighbouring O", "isotope": "55Mn", "quadrupole_coupling_size_MHz": 9.31, "highest_NQR_line_MHz": 2.58}, "O1": {"Vzz_1e21_V_per_m2": 6.88, "asymmetry": 0.21, "isotope": "17O", "quadrupole_coupling_size_MHz": 4.26, "highest_NQR_line_MHz": 1.27}, "O2": {"Vzz_1e21_V_per_m2": 2.42, "asymmetry": 0.85, "isotope": "17O", "quadrupole_coupling_size_MHz": 1.5, "highest_NQR_line_MHz": 0.406}, "O3": {"Vzz_1e21_V_per_m2": 7.11, "asymmetry": 0.04, "isotope": "17O", "quadrupole_coupling_size_MHz": 4.4, "highest_NQR_line_MHz": 1.32}, "O4": {"Vzz_1e21_V_per_m2": 6.9, "asymmetry": 0.14, "isotope": "17O", "quadrupole_coupling_size_MHz": 4.27, "highest_NQR_line_MHz": 1.28}, "O5": {"Vzz_1e21_V_per_m2": 6.29, "asymmetry": 0.27, "isotope": "17O", "quadrupole_coupling_size_MHz": 3.9, "highest_NQR_line_MHz": 1.15}, "O6": {"Vzz_1e21_V_per_m2": 6.2, "asymmetry": 0.2, "isotope": "17O", "quadrupole_coupling_size_MHz": 3.84, "highest_NQR_line_MHz": 1.14}, "O7": {"Vzz_1e21_V_per_m2": 7.35, "asymmetry": 0.07, "isotope": "17O", "quadrupole_coupling_size_MHz": 4.55, "highest_NQR_line_MHz": 1.36}, "O8": {"Vzz_1e21_V_per_m2": 6.69, "asymmetry": 0.07, "isotope": "17O", "quadrupole_coupling_size_MHz": 4.14, "highest_NQR_line_MHz": 1.24}, "O9": {"Vzz_1e21_V_per_m2": 5.91, "asymmetry": 0.33, "isotope": "17O", "quadrupole_coupling_size_MHz": 3.66, "highest_NQR_line_MHz": 1.07}}}, "ground_state": {"method": "r²SCAN+U", "program": "dft", "energy_above_hull_meV_per_atom": 56, "magnetic_order": "ferromagnetic", "kind_of_order_is_decided_in_this_method": false}, "notes_on_the_results": {"notes": ["At Mn1, a coarser mesh of k-points changes the gradient by 25%.", "At Mn3, a coarser mesh of k-points changes the gradient by 21%.", "By Löwdin's projections, Mn1's d orbitals hold 5.06 electrons, and dxy + dx²−y² − (dxz + dyz)/2 − dz² is +0.02, with z along the axis of Vzz; Mn2's d orbitals hold 5.10 electrons, and dxy + dx²−y² − (dxz + dyz)/2 − dz² is −0.24, with z along the axis of Vzz; Mn3's d orbitals hold 5.06 electrons, and dxy + dx²−y² − (dxz + dyz)/2 − dz² is −0.14, with z along the axis of Vzz. These counts move charge from anions to cations, so they compare only between sites with like neighbours, and to about 0.03 electron. A positive imbalance makes Vzz more positive, but uneven p orbitals, which aren't counted, often outweigh it.", "At Ag, La1, La2, La3, La4, La5, O1, O2, O3, O4, O5, O6, O7, O8 and O9, a coarser mesh of k-points may change the gradient by up to a quarter, or by 0.04 × 10²¹ V/m² where it is small.", "Where the asymmetry is near 1, Vzz's sign and axis say little.", "The remaining notes are on the crystal's structure and ground state.", "The electrons with a U may settle in several states, and this is the lowest that a search found in this cell.", "The crystal comes out as a metal with its U, which suits insulators: a U favours moments, and an order of charges or orbitals that would open a gap can be missed."]}, "run_times": {"this_property": ["r²SCAN+U single point with electric field gradients, 2 runs (39 atoms, spin-polarised): 2.1 min (108 k-points) and 6.3 min (200 k-points) on 16 vCPUs.", "r²SCAN+U single point (39 atoms, 200 k-points, spin-polarised): 4.1 min on 16 vCPUs (AMD EPYC).", "Together these used 3.3 vCPU-hours."]}}